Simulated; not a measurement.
{"formula": "Tm2CdS4", "space_group": "Fd-3m", "property": "relaxed structure and ground state", "method": {"name": "OFR2", "program": "VASP 6.6.1", "in_general": "The crystal is relaxed with density functional theory in VASP, a plane-wave PAW code, using OFR2, a meta-GGA functional that takes the density's Laplacian in place of the orbitals' kinetic energy, with spin. DFT starts from a learned potential's guess (PET-MAD or PET-OMat) where that lies near the starting structure, and from the starting structure too where the guess goes far. A few collinear magnetic orders are tried wherever a moment survives, and the relaxation keeps the starting symmetry unless such an order lowers it. All this is at 0 K, for perfectly ordered crystals, without zero-point energy, spin–orbit coupling, a Hubbard U or long-range dispersion forces. VASP gives the energies, forces and stresses, and our own optimiser moves the atoms and the cell, with the stress corrected for the finite cutoff. In our tests 14 of 17 magnets with up to four atoms gave a result, for 4 to 38 core-hours each, and most larger ones hadn't after three hours on 16 CPUs. Its stress missed its energy's slope by enough to move the volumes of elemental H, Mn and Fe by 4 to 5%, and its forces on Zr were noisy by up to 0.08 eV/Å. Two elements that it doesn't take here converged in it to energies that seem too low by over 0.1 eV per atom, and a compound could do the same.", "caveats": ["Tm's empty 4f level may really lie below the conduction band, and narrow the gap.", "Holding 4f in the core can leave false steps in formation energy against La and Lu, which keep it in the valence. We haven't measured them in OFR2. A frozen 4f shell overstates the lanthanides' contraction. In our r²SCAN tests against measured cells, insulators' volumes were typically 2% too large with Pr or Nd and 1 to 2% too small with Dy to Tm, against 0.5% too large with Y, La or Lu.", "In our tests this functional took one or more elements, which it isn't run on, to energies that seem too low by over 0.1 eV per atom. A compound could do the same.", "Our PAW files hold the 4f electrons of Tm in the core, as those of a trivalent ion, so its 4f moments and levels are left out unless a method treats that shell by name."]}, "notes": ["Tm is calculated as trivalent, with its 4f electrons held in the core, so their moment and levels are left out."], "values": {"volume_Å3_per_atom": 24.0, "density_g_per_cm3": 5.72, "formation_energy_eV_per_atom": -1.813, "band_gap_eV": 1.28, "least_direct_gap_eV": 1.28, "magnetic_order_without_4f_moments": "none"}, "structure": {"origin_choice": 2, "cell": {"a": 11.035}, "sites": [["Tm", "16c", 0, 0, 0], ["Cd", "8b", 0.375, 0.375, 0.375], ["S", "32e", 0.2423, 0.2423, 0.2423]], "relaxed_in": "OFR2", "starting_structure": "a calculated one from the Materials Project", "before_relaxation": {"space_group": "Fd-3m", "origin_choice": 2, "cell": {"a": 11.115}, "sites": [["Tm", "16c", 0, 0, 0], ["Cd", "8b", 0.375, 0.375, 0.375], ["S", "32e", 0.242, 0.242, 0.242]]}}, "notes_on_the_results": {"notes": ["Relaxed Tm₂CdS₄: space group Fd-3m, 14 atoms in the primitive cell, 24.00 Å³ per atom, 5.72 g/cm³", "Neighbours: Tm has 6 S at 2.68 Å [TmS₆ octahedron, angles 86 to 94°]. Cd has 4 S at 2.54 Å [CdS₄ tetrahedron]. S has 1 Cd at 2.54 Å and 3 Tm at 2.68 Å. The shortest Tm–Tm distance is 3.90 Å.", "Formation energy: −1.813 eV per atom, from hcp Tm (space group P6_3/mmc), hcp Cd (space group P6_3/mmc) and orthorhombic S₈ (space group Fddd).", "Holding 4f in the core can leave false steps in formation energy against La and Lu, which keep it in the valence. We haven't measured them in OFR2. A frozen 4f shell overstates the lanthanides' contraction. In our r²SCAN tests against measured cells, insulators' volumes were typically 2% too large with Pr or Nd and 1 to 2% too small with Dy to Tm, against 0.5% too large with Y, La or Lu. Tm's empty 4f level may really lie below the conduction band, and narrow the gap.", "Magnetism: no moments survive from a start with parallel spins. Tm's 4f moment is left out, since its 4f electrons are held in the core.", "Band gap (OFR2): 1.28 eV, direct, at Γ."]}, "run_times": {"this_calculation": ["The learned potential PET-OMat, first guess at the structure, which DFT may not use (14 atoms): 7 s on 4 vCPUs (AMD EPYC).", "VASP, OFR2 single point, 2 runs (14 atoms): 2.8 min (16 k-points, spin-polarised, light settings) and 3.2 min (4×4×4 k-mesh) on 4 vCPUs (AMD EPYC).", "The learned potential PET-OMat, finite-difference Hessian to precondition DFT's relaxation (14 atoms): 8 s on 4 vCPUs (AMD EPYC).", "VASP, OFR2 relaxation (14 atoms, 16 k-points, 3 steps): 1.8 min on 16 vCPUs (AMD EPYC).", "VASP, OFR2 single point with band energies (14 atoms, 3×3×3 k-mesh, bands at 22 k-points): 6.5 min on 4 vCPUs (AMD EPYC).", "Together these used 79 vCPU-minutes."]}}